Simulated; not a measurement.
{"formula": "In5Te3", "space_group": "Cmcm", "property": "relaxed structure and formation energy", "method": {"name": "r²SCAN+rVV10", "program": "dft", "known_error": "On compounds with a large volume per atom in our tests, it missed measured formation enthalpies by 0.06 eV per atom and volumes by 1.7% on average. Its competing phases and elements may have used any of our builds. Put on one zero, their energies agreed within 0.13 meV per atom in nine of ten, but about one magnetic run in fifty ended in another state."}, "notes": ["The values with spin–orbit coupling rest on a further run, with no atom moved. All the others leave it out.", "The hull is built from a list of measured and predicted phases of these elements, in the same method. Most of those were relaxed by a learned potential and then loosely by DFT, which in a few left the potential's cell as it was.", "The states at the Fermi level are averaged over about 0.1 eV.", "A label such as In1 counts that element's sites, in the structure's order.", "The formation energy is relative to fcc In and trigonal Te."], "structure": {"cell": {"a": 11.275, "b": 8.749, "c": 9.596}, "sites": [["In", "4c", 0, 0.0145, 0.25], ["In", "8f", 0, 0.2959, 0.5654], ["In", "8g", 0.2389, 0.7489, 0.25], ["Te", "4c", 0, 0.362, 0.25], ["Te", "8e", 0.2001, 0, 0]], "relaxed_in": "r²SCAN+rVV10", "before_relaxation": {"source": "a calculated one from the Alexandria database", "space_group": "Cmcm", "cell": {"a": 11.532, "b": 8.81, "c": 9.756}, "sites": [["In", "4c", 0, 0.0217, 0.25], ["In", "8f", 0, 0.2881, 0.5605], ["In", "8g", 0.2416, 0.7521, 0.25], ["Te", "4c", 0, 0.3757, 0.25], ["Te", "8e", 0.1965, 0, 0]]}}, "values": {"formation_energy_eV_per_atom": -0.215, "energy_above_hull_meV_per_atom": 114, "cohesive_energy_eV_per_atom": 2.81, "band_gap_eV": 0.0, "states_at_fermi_level_per_eV_per_atom": 0.32, "unenhanced_sommerfeld_coefficient_mJ_per_K2_per_mol_of_atoms": 0.75, "density_g_per_cm3": 6.71, "volume_Å3_per_atom": 29.58, "magnetic_order": "none", "formation_energy_with_spin_orbit_eV_per_atom": -0.21, "band_gap_with_spin_orbit_eV": 0.0, "states_at_fermi_level_with_spin_orbit_per_eV_per_atom": 0.34, "dimensions_of_bonding": 3, "is_polar": false, "nearest_neighbours_Å": {"In–Te": 3.04}, "neighbours": {"In1": "5 Te (1 at 3.04 and 4 at 3.30 Å) and 6 In (2 at 3.24, 2 at 3.56 and 2 at 3.59 Å)", "In2": "6 Te (1 at 3.08 and 5 at 3.48 to 3.88 Å) and 5 In at 3.24 to 3.79 Å", "In3": "5 Te (1 at 3.11, 2 at 3.28 and 2 at 3.31 Å) and 4 In (2 at 3.25, 1 at 3.56 and 1 at 3.59 Å)", "Te1": "7 In at 3.04 to 3.48 Å", "Te2": "10 In at 3.28 to 3.88 Å"}, "lowest_mixture_of_other_formulas": [{"formula": "In4Te3", "space_group": "Pnnm", "share_of_atoms": 0.875, "formation_energy_eV_per_atom": -0.377, "structure_is_from": "the Materials Project"}, {"formula": "In", "share_of_atoms": 0.125}], "energy_above_that_mixture_meV_per_atom": 114}, "notes_on_the_results": {"notes": ["DFT reaches this structure both by itself and after a learned potential has taken the relaxation's first steps. No distortion of lower symmetry was looked for, except any that an order of spins or orbitals brings, so the crystal may be unstable against one.", "Through its 5 Te, In1 shares faces with 4 In, edges with 6 In, and corners with 18 In (In–Te–In 118 to 149°). Through its 6 Te, In2 shares faces with 4 In, edges with 8 In, and corners with 19 In (In–Te–In 61 to 158°). Through its 5 Te, In3 shares faces with 3 In, edges with 9 In, and corners with 15 In (In–Te–In 104 to 165°).", "Another structure of this formula, one built by analogy in space group I4/mcm, lies 34 meV per atom below the crystal. That structure has a formation energy of −0.250 eV per atom and 29.3 Å³ per atom, and is listed with 16 atoms in its primitive cell. On its own mesh of k-points, that structure's gap is zero in r²SCAN+rVV10.", "No moments survive from a start with parallel spins."]}, "run_times": {"relaxation_and_ground_state": ["The learned potential PET-MAD, first guess at the structure, which DFT may not use (16 atoms): 11 s on 4 vCPUs (Intel Xeon).", "r²SCAN+rVV10 single point, 4 runs (16 atoms): from 10 s (72 k-points, light settings) to 30 s (72 k-points, spin-polarised, light settings) on 4 vCPUs, summing to 87 s.", "r²SCAN+rVV10 relaxation, 2 runs (16 atoms): 4 s (192 k-points, 6 steps) and 5 s (96 k-points, 10 steps) on one H100 GPU.", "r²SCAN+rVV10 relaxation, 2 runs (16 atoms): 30 s (36 k-points, 4 steps) and 41 s (32 k-points, 5 steps) on 4 vCPUs (Intel Xeon).", "r²SCAN+rVV10 single point with band energies (16 atoms, 108 k-points, bands at 109 k-points): 79 s on 4 vCPUs (Intel Xeon 6975P-C).", "r²SCAN+rVV10 single point with density of states (16 atoms, 48 k-points, 384-point k-mesh for the density of states): 3 s on one H100 GPU.", "r²SCAN+rVV10+SOC single point with density of states (16 atoms, 48 k-points, 384-point k-mesh for the density of states): 4 s on one H100 GPU.", "Together these used 17 vCPU-minutes and 16 s of an H100."]}}